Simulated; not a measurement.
{"formula": "Y2CoS", "space_group": "Cmcm", "property": "magnetic ground state among collinear orders", "method": {"name": "r²SCAN", "program": "dft", "known_error": "On metals of V to Ni other than oxides and halides in our tests, it told rightly whether a magnet has a net moment or is an antiferromagnet in 82 of 96, made strong magnets' net moments 14% too large on average, and gave moments to 13 of 22 that have no magnetic order. Its competing phases and elements may have used one too. Put on one zero, their energies agreed within 0.13 meV per atom in nine of ten, but about one magnetic run in fifty ended in another state."}, "notes": ["The moments are spins alone, and a site's is that within a sphere whose radius is about 0.4 of its atom's shortest bond.", "A label such as Y2 counts that element's sites, in the structure's order.", "Plain r²SCAN's moments in the antiferromagnetic metals that we tested were about right where the measured ones are large, but 1 to 2 μB too high where those are about 2 μB or less. Plain r²SCAN also gives moments, small or large, to many metals that have no magnetic order."], "caution": "Some of these results are doubtful; see the notes after them.", "values": {"magnetic_order": "antiferromagnetic", "kind_of_order_is_decided_in_this_method": true, "net_moment_μB_per_formula_unit": 0.0, "site_moments_μB": {"Y2": [0.05, -0.05], "Co": [1.51, -1.51]}, "list_of_orders": [{"order": "the ground state's order (spins opposed in none of the Co–Co pairs at 2.25 Å, all at 3.95 Å and half at 10.39 Å)", "energy_meV_per_magnetic_atom": -54}, {"order": "parallel spins", "energy_meV_per_magnetic_atom": 0}, {"order": "spins opposed in none of the Co–Co pairs at 2.25 Å, none at 3.95 Å and all at 10.39 Å", "energy_meV_per_magnetic_atom": 3.3}, {"order": "spins opposed in half of the Co–Co pairs at 2.25 Å, none at 3.95 Å and half at 10.39 Å (1.2 μB on Co)", "energy_meV_per_magnetic_atom": 148}, {"order": "spins opposed in all of the Co–Co pairs at 2.25 Å, none at 3.95 Å and none at 10.39 Å (0.9 μB on Co)", "energy_meV_per_magnetic_atom": 187}]}, "structure": {"cell": {"a": 3.949, "b": 22.398, "c": 3.87}, "sites": [["Y", "4c", 0, 0.0679, 0.25], ["Y", "4c", 0, 0.3139, 0.25], ["Co", "4c", 0, 0.4747, 0.25], ["S", "4c", 0, 0.1921, 0.25]], "relaxed_in": "r²SCAN", "starting_structure": "a calculated one from the Alexandria database"}, "ground_state": {"method": "r²SCAN", "program": "dft", "energy_above_hull_meV_per_atom": 0}, "notes_on_the_results": {"notes": ["By their coarse meshes of k-points, the list's energies can be several meV off.", "Spins are parallel out to 3.87 Å, and opposed in all of the Co–Co pairs at 3.95 Å and in all at 4.54 Å. The spins form alternating (110) layers, 3.9 Å apart.", "This is the lowest state found from nine collinear starts. The list's distances and energies, per Co, are from rougher runs with fewer k-points, on the structure relaxed from parallel spins. With the two compared states relaxed and with the full k-points, this state lies 56 meV per Co below parallel spins. The list leaves out further states, from +161 up."]}}